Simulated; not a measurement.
{"formula": "Co7Ga3", "space_group": "C2/m", "property": "electric field gradients and quadrupole couplings", "method": {"name": "r²SCAN", "program": "dft", "known_error": "In our tests on 74 crystals, none a known magnet or with a U, 83 quadrupole couplings lay typically 10% from the measured ones, but small ones can be far off, and in four salts with nearly degenerate d orbitals Fe's Mössbauer splittings were mostly 1.6 to 3 times too large."}, "notes": ["The gradients are for atoms at rest. Vzz is the tensor's principal value of largest size. A coupling is the size of eQVzz/h, for the isotope's tabulated quadrupole moment Q (Stone, IAEA, INDC(NDS)-0833, 2021). A site's number counts its element's sites in the structure's order.", "The gradients are those of the magnetic state, whose order, uneven filling of the orbitals or slight distortion can give a site a gradient or an asymmetry that the structure's symmetry forbids. Where it makes a site's atoms differ, the largest is given. An NQR line leaves out the hyperfine field of that order, which would split it.", "The remaining notes are on the crystal's structure and ground state.", "r²SCAN puts the magnetic metals Cr, Fe and Co too low in energy beside many of their compounds, so one that has been made can seem unstable, most of all where that element is among its competing phases.", "r²SCAN can give a metal moments that are too large, or that the real one lacks, and can choose the wrong order."], "caution": "Some of these results are doubtful; see the notes after them.", "structure": {"cell": {"a": 13.355, "b": 4.021, "c": 4.935, "beta": 119.31}, "sites": [["Co", "2a", 0, 0, 0], ["Co", "4i", 0.2001, 0, 0.5972], ["Co", "4i", 0.4024, 0, 0.1991], ["Co", "4i", 0.4003, 0, 0.6997], ["Ga", "2c", 0, 0, 0.5], ["Ga", "4i", 0.2014, 0, 0.1087]], "relaxed_in": "r²SCAN", "starting_structure": "a calculated one from the Open Quantum Materials Database"}, "values": {"sites": {"Co1": {"Vzz_1e21_V_per_m2": -2.22, "asymmetry": 0.0, "isotope": "59Co", "quadrupole_coupling_size_MHz": 22.5, "highest_NQR_line_MHz": 4.82}, "Co2": {"Vzz_1e21_V_per_m2": -1.12, "asymmetry": 0.96, "isotope": "59Co", "quadrupole_coupling_size_MHz": 11.4, "highest_NQR_line_MHz": 2.2}, "Co3": {"Vzz_1e21_V_per_m2": -1.97, "asymmetry": 0.59, "isotope": "59Co", "quadrupole_coupling_size_MHz": 20.0, "highest_NQR_line_MHz": 4.14}, "Co4": {"Vzz_1e21_V_per_m2": 1.08, "asymmetry": 0.87, "isotope": "59Co", "quadrupole_coupling_size_MHz": 11.0, "highest_NQR_line_MHz": 2.16}, "Ga1": {"Vzz_1e21_V_per_m2": 2.17, "asymmetry": 0.24, "Vzz_axis": "at 55° to its shortest bond (to Co)", "isotope": "69Ga", "quadrupole_coupling_size_MHz": 8.98, "highest_NQR_line_MHz": 4.53}, "Ga2": {"Vzz_1e21_V_per_m2": 0.41, "asymmetry": 0.11, "Vzz_axis": "at 56° to its shortest bond (to Co)", "isotope": "69Ga", "quadrupole_coupling_size_MHz": 1.69, "highest_NQR_line_MHz": 0.847}}}, "ground_state": {"method": "r²SCAN", "program": "dft", "energy_above_hull_meV_per_atom": 4, "magnetic_order": "ferromagnetic"}, "notes_on_the_results": {"notes": ["By Löwdin's projections, Ga1's p orbital along the axis of Vzz holds 0.82 electrons, and the two across it 0.99 each on average; Ga2's p orbital along the axis of Vzz holds 0.91 electrons, and the two across it 0.91 each on average. These counts move charge from anions to cations, so they compare only between sites with like neighbours, and to about 0.03 electron. In our tests an imbalance of under 0.2 electron followed the gradient poorly.", "At Co1, Co2, Co3 and Co4, a coarser mesh of k-points may change the gradient by up to a quarter, or by 0.04 × 10²¹ V/m² where it is small.", "Where the asymmetry is near 1, Vzz's sign and axis say little."]}, "run_times": {"this_property": ["r²SCAN single point with electric field gradients, 2 runs (10 atoms, spin-polarised): 2.3 min (1,760 k-points) and 4.7 min (3,600 k-points) on 16 vCPUs (AMD EPYC).", "r²SCAN single point (10 atoms, 800 k-points, spin-polarised): 64 s on 16 vCPUs (AMD EPYC).", "Together these used 2.2 vCPU-hours."]}}